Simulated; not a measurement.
{"formula": "C20H14Br2", "space_group": "P2_1/c", "property": "refractive index and optical absorption", "method": {"name": "r²SCAN+rVV10 by independent particles, moved to HSE06's gap, without excitons, local fields, phonons or spin–orbit coupling", "program": "dft", "known_error": "In our tests on three crystals of molecules or rare-gas atoms the refractive index was 6 to 9% too high, partly because their relaxed cells are denser than the measured ones."}, "notes": ["Local fields, which are strong in a molecule or a molecular ion, would lower the index most along its bonds, and can halve the birefringence.", "The onsets rest on HSE06's gap, which is too narrow in such crystals, and leave out excitons, which lower a real edge and so take back much of that error, or reverse it. In our two tests, that gap lay 0.3 and 0.4 eV above the measured edge of absorption.", "Coordinates of k are in the reciprocal axes of the conventional cell.", "The remaining notes are on the crystal's structure and ground state.", "In a crystal of molecules, the gap in r²SCAN+rVV10 was typically 35 to 45% narrower than by G₀W₀ in our tests."], "values": {"refractive_index_at_long_wavelengths": 2.01, "electronic_permittivity": 4.05, "refractive_index_at_589_nm": 2.15, "refractive_index_at_589_nm_by_polarisation": {"at 10° from a": 1.98, "nearly perpendicular to the ab plane": 2.19, "along b": 2.28}, "birefringence_at_long_wavelengths": 0.24, "birefringence_at_589_nm": 0.296, "abbe_number": 8.0, "onset_of_direct_absorption_at_1_per_μm_eV": 3.12, "onset_above_band_gap_eV": 0.01, "onset_of_direct_absorption_at_10_per_μm_eV": 3.14, "direct_absorption_at_589_nm_per_μm": 0, "efficiency_of_an_ideal_solar_cell_0.5_μm_thick_by_direct_absorption_percent": 3.2}, "structure": {"cell": {"a": 4.714, "b": 20.944, "c": 8.691, "beta": 121.98}, "sites": [["C", "4e", 0.014, 0.0786, 0.3944], ["C", "4e", 0.0715, 0.0266, 0.32], ["C", "4e", 0.1856, 0.5847, 0.6524], ["C", "4e", 0.2158, 0.1517, 0.6548], ["C", "4e", 0.2359, 0.6375, 0.5749], ["C", "4e", 0.2671, 0.0982, 0.5736], ["C", "4e", 0.3061, 0.6152, 0.2089], ["C", "4e", 0.3732, 0.5091, 0.9117], ["C", "4e", 0.4271, 0.5636, 0.8286], ["C", "4e", 0.4616, 0.1706, 0.8258], ["H", "4e", -0.017, 0.178, 0.5824], ["H", "4e", 0.0497, 0.0596, 0.9261], ["H", "4e", 0.0444, 0.6531, 0.4403], ["H", "4e", 0.1247, 0.5126, 0.3154], ["H", "4e", 0.263, 0.6649, 0.2291], ["H", "4e", 0.4395, 0.616, 0.1375], ["H", "4e", 0.4696, 0.5938, 0.342], ["Br", "4e", 0.3864, 0.2431, 0.9313]], "relaxed_in": "r²SCAN+rVV10", "starting_structure": "a measured one from the Crystallography Open Database"}, "ground_state": {"method": "r²SCAN+rVV10", "program": "dft", "energy_above_hull_meV_per_atom": 124, "magnetic_order": "none"}, "notes_on_the_results": {"notes": ["Every transition is moved up by 0.57 eV, which makes the least direct gap 3.12 eV, as in HSE06. That is also its band gap, to within 0.02 eV.", "The transition across r²SCAN+rVV10's least direct gap, at the zone-boundary point k = (0.5, 0.5, −0.5), is allowed: its Kane energy 2|p|²/m is 1.28 eV, as a mean over polarisations. Several states lie at each end, and the Kane energy is summed over those at one end.", "The polarisations' onsets lie close together: their spread, from where one reaches 1 per μm to where all do, is 0.04 eV.", "Up to 10 eV, the mean ε₂, smoothed by 0.1 eV, has 5 peaks, of which the lowest in energy and the most prominent are 2.0 at 3.2 eV, 9.6 at 4.0 eV, 2.4 at 5.3 eV and 2.0 at 7.0 eV.", "Sunlight (AM1.5G) offers 1.3 mA/cm² above the band gap of 3.11 eV, of which a film 500 nm thick on a mirror, with no reflection at its front, absorbs 1.3. With only the radiative loss of a perfect absorber with that gap, a film's efficiency would be 3.2%."]}, "run_times": {"this_property": ["HSE06 single point with band energies (72 atoms, 12 k-points, bands at 8 k-points): 33 s on 32 vCPUs (Intel Xeon).", "r²SCAN+rVV10 single point with independent-particle optics (72 atoms, 24 k-points, 12-point k-mesh for the optics, 283 bands, k·p interpolation between the k-points): 44 s on 16 vCPUs (Intel Xeon).", "r²SCAN+rVV10 single point with independent-particle optics (72 atoms, 24 k-points, 1 k-point for the optics, 101 empty bands): 55 s on 16 vCPUs (Intel Xeon).", "Together these used 44 vCPU-minutes."]}}